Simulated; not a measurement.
{"series": "Core levels after a step on amorphous SiO₂ with 4.1 OH per nm²: first HfL₄ binds at O–H and loses L as HL; then the grafted group loses L as HL to another O–H; and in this step H₂O replaces the grafted group's L with OH, releasing HL", "what_changes": "the ligand L", "about": "These values are gathered from the members' own records, and the series may have further members that aren't given here. A pair of members is compared in the methods that have both. The methods disagree on it if two put it in opposite orders, each by more than any stated margin, and it's otherwise too close to tell if one is within that margin. Signs are counted likewise. A percentage is null where the mean size is within the margin. Agreement between methods doesn't show that they're right.", "quantities": [{"quantity": "Hf 4f7/2 binding energy from the clean face's vacuum level, in eV", "methods_and_checks": ["Plane-wave PAW DFT in VASP 6.6.1, as the difference of total energies with and without a core hole, corrected on a surface for the hole's periodic images. Each functional takes the same structure, which r²SCAN+rVV10 in our DFT code relaxed, mostly from a learned potential's proposal. Each element's binding energies are tied to one measured line, so the functionals' agreement on their size shows little, and it's their changes between members that test them. The runs have a frozen core, and on our test molecules r²SCAN's 2p shifts of Al, Si, P and S were on average 6 to 7% larger than all-electron PySCF's, by up to 0.6 eV, and some metals' were off by as large a share or more. A small shift whose initial- and final-state parts nearly cancel can be off by a larger one. A member with unlike atoms of an element gives the sort that its note names. Unless the quantity names an element, that atom can be of another element from one member to the next, as the one that binds comes first. Outside metals each face has its own zero, its vacuum level, so a change of binding energy between faces includes that of their potentials, and spectra wouldn't show it as it stands. Members can differ in their site and coverage, and their own records have the known errors."], "members": [{"member": "Cl", "note": "4f7/2 of Hf in ClHHfO, bonded to O and Cl, and to 3 O of the surface; its sort is unchecked against measurements", "r²SCAN": 23.08, "HSE06": 23.09, "PBEsol": 22.7}, {"member": "NEtMe", "note": "4f7/2 of Hf in C3H9HfNO, bonded to O and N, and to 2 O of the surface; its sort is unchecked against measurements", "r²SCAN": 22.1, "HSE06": 22.12, "PBEsol": 21.77}], "agreement": {"margin": 0.1, "all methods": {"on_each_member's_sign": {"agree": 2, "disagree": 0}, "on_each_pair's_order": {"agree": 1, "disagree": 0}}, "HSE06 against r²SCAN": {"on_each_member's_sign": {"agree": 2, "disagree": 0}, "on_each_pair's_order": {"agree": 1, "disagree": 0}, "mean_difference": 0.015, "mean_absolute_difference_as_percent_of_the_mean_size": 0.1, "mean_absolute_difference_in_changes_between_members_as_percent_of_their_mean_size": 1.0}, "PBEsol against r²SCAN": {"on_each_member's_sign": {"agree": 2, "disagree": 0}, "on_each_pair's_order": {"agree": 1, "disagree": 0}, "mean_difference": -0.355, "mean_absolute_difference_as_percent_of_the_mean_size": 1.6, "mean_absolute_difference_in_changes_between_members_as_percent_of_their_mean_size": 5.1}}}, {"quantity": "O 1s binding energy from the clean face's vacuum level, in eV", "methods_and_checks": ["Plane-wave PAW DFT in VASP 6.6.1, as the difference of total energies with and without a core hole, corrected on a surface for the hole's periodic images. Each functional takes the same structure, which r²SCAN+rVV10 in our DFT code relaxed, mostly from a learned potential's proposal. Each element's binding energies are tied to one measured line, so the functionals' agreement on their size shows little, and it's their changes between members that test them. The runs have a frozen core, and on our test molecules r²SCAN's 2p shifts of Al, Si, P and S were on average 6 to 7% larger than all-electron PySCF's, by up to 0.6 eV, and some metals' were off by as large a share or more. A small shift whose initial- and final-state parts nearly cancel can be off by a larger one. A member with unlike atoms of an element gives the sort that its note names. Unless the quantity names an element, that atom can be of another element from one member to the next, as the one that binds comes first. Outside metals each face has its own zero, its vacuum level, so a change of binding energy between faces includes that of their potentials, and spectra wouldn't show it as it stands. Members can differ in their site and coverage, and their own records have the known errors."], "members": [{"member": "Cl", "note": "1s of O in ClHHfO, bonded to H and Hf; its sort is unchecked against measurements", "r²SCAN": 537.92, "HSE06": 537.92, "PBEsol": 537.94}, {"member": "NEtMe", "note": "1s of O in C3H9HfNO, bonded to H and Hf; its sort is unchecked against measurements", "r²SCAN": 537.37, "HSE06": 537.37, "PBEsol": 537.38}], "agreement": {"margin": 0.1, "all methods": {"on_each_member's_sign": {"agree": 2, "disagree": 0}, "on_each_pair's_order": {"agree": 1, "disagree": 0}}, "HSE06 against r²SCAN": {"on_each_member's_sign": {"agree": 2, "disagree": 0}, "on_each_pair's_order": {"agree": 1, "disagree": 0}, "mean_difference": 0.0, "mean_absolute_difference_as_percent_of_the_mean_size": 0.0, "mean_absolute_difference_in_changes_between_members_as_percent_of_their_mean_size": 0.0}, "PBEsol against r²SCAN": {"on_each_member's_sign": {"agree": 2, "disagree": 0}, "on_each_pair's_order": {"agree": 1, "disagree": 0}, "mean_difference": 0.015, "mean_absolute_difference_as_percent_of_the_mean_size": 0.0, "mean_absolute_difference_in_changes_between_members_as_percent_of_their_mean_size": 1.8}}}, {"quantity": "shift from the substrate's own line, of a surface atom that the species has changed, in eV", "methods_and_checks": ["Plane-wave PAW DFT in VASP 6.6.1, as the difference of total energies with and without a core hole, corrected on a surface for the hole's periodic images. Each functional takes the same structure, which r²SCAN+rVV10 in our DFT code relaxed, mostly from a learned potential's proposal. Each element's binding energies are tied to one measured line, so the functionals' agreement on their size shows little, and it's their changes between members that test them. The runs have a frozen core, and on our test molecules r²SCAN's 2p shifts of Al, Si, P and S were on average 6 to 7% larger than all-electron PySCF's, by up to 0.6 eV, and some metals' were off by as large a share or more. A small shift whose initial- and final-state parts nearly cancel can be off by a larger one. A member with unlike atoms of an element gives the sort that its note names. Unless the quantity names an element, that atom can be of another element from one member to the next, as the one that binds comes first. Outside metals each face has its own zero, its vacuum level, so a change of binding energy between faces includes that of their potentials, and spectra wouldn't show it as it stands. Members can differ in their site and coverage, and their own records have the known errors."], "members": [{"member": "Cl", "note": "1s of surface O bonded to Si, and to Hf of the species; the mean of 1 at -1.17 and 1 at -0.85 in r²SCAN; its sort is unchecked against measurements", "r²SCAN": -1.01, "HSE06": -0.98, "PBEsol": -0.91}, {"member": "NEtMe", "note": "1s of surface O bonded to Si, and to Hf of the species; its sort is unchecked against measurements", "r²SCAN": -1.22, "HSE06": -1.18, "PBEsol": -1.14}], "agreement": {"margin": 0.1, "all methods": {"on_each_member's_sign": {"agree": 2, "disagree": 0}, "on_each_pair's_order": {"agree": 1, "disagree": 0}}, "HSE06 against r²SCAN": {"on_each_member's_sign": {"agree": 2, "disagree": 0}, "on_each_pair's_order": {"agree": 1, "disagree": 0}, "mean_difference": 0.035, "mean_absolute_difference_as_percent_of_the_mean_size": 3.1, "mean_absolute_difference_in_changes_between_members_as_percent_of_their_mean_size": 4.8}, "PBEsol against r²SCAN": {"on_each_member's_sign": {"agree": 2, "disagree": 0}, "on_each_pair's_order": {"agree": 1, "disagree": 0}, "mean_difference": 0.09, "mean_absolute_difference_as_percent_of_the_mean_size": 8.1, "mean_absolute_difference_in_changes_between_members_as_percent_of_their_mean_size": 9.5}}}]}